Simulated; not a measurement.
{"formula": "Ni3MnSe4", "space_group": "P-43m", "property": "relaxed structure and formation energy", "method": {"name": "r²SCAN", "program": "dft", "known_error": "On magnetic metals in our tests, it missed measured formation enthalpies by 0.08 eV per atom and volumes by 2% on average. Its competing phases and elements may have used any of our builds. Put on one zero, their energies agreed within 0.13 meV per atom in nine of ten, but about one magnetic run in fifty ended in another state."}, "notes": ["A learned potential took the relaxation's first steps, and DFT finished it. No distortion of lower symmetry was looked for, except any that an order of spins or orbitals brings, so the crystal may be unstable against one.", "The hull is built from a list of measured and predicted phases of these elements, in the same method. Most of those were relaxed by a learned potential and then loosely by DFT, which in a few left the potential's cell as it was.", "In our tests the cohesive energies of 22 transition metals missed by 0.4 eV per atom on average, and a compound carries its elements' errors in proportion.", "The states at the Fermi level are averaged over about 0.1 eV.", "Our list of phases has no other structure of this formula, so none was compared.", "Without a U, r²SCAN can turn an insulating sulfide or selenide with moments into a metal, as r²SCAN did GaV₄S₈ in our tests, though most such metals had no gap in HSE06 either.", "r²SCAN can give a metal moments that are too large, or that the real one lacks, and can choose the wrong order."], "caution": "Some of these results are doubtful; see the notes after them.", "structure": {"cell": {"a": 5.371}, "sites": [["Ni", "3c", 0, 0.5, 0.5], ["Mn", "1b", 0.5, 0.5, 0.5], ["Se", "4e", 0.2444, 0.2444, 0.2444]], "relaxed_in": "r²SCAN", "before_relaxation": {"source": "a calculated one from the Open Quantum Materials Database", "space_group": "P-43m", "cell": {"a": 5.366}, "sites": [["Ni", "3c", 0, 0.5, 0.5], ["Mn", "1b", 0.5, 0.5, 0.5], ["Se", "4e", 0.2522, 0.2522, 0.2522]]}}, "values": {"formation_energy_eV_per_atom": -0.39, "energy_above_hull_meV_per_atom": 106, "cohesive_energy_eV_per_atom": 3.8, "band_gap_eV": 0.0, "states_at_fermi_level_per_eV_per_atom": 0.64, "unenhanced_sommerfeld_coefficient_mJ_per_K2_per_mol_of_atoms": 1.5, "density_g_per_cm3": 5.86, "volume_Å3_per_atom": 19.37, "magnetic_order": "antiferromagnetic", "kind_of_order_is_decided_in_this_method": true, "net_moment_μB_per_formula_unit": 0.0, "dimensions_of_bonding": 3, "is_polar": false, "nearest_neighbours_Å": {"Ni–Se": 2.34, "Mn–Se": 2.38}, "neighbours": {"Ni": "4 Se at 2.34 Å and 2 Mn at 2.69 Å [NiSe₄ tetrahedron]", "Mn": "4 Se at 2.38 Å and 6 Ni at 2.69 Å [MnSe₄ tetrahedron]", "Se": "3 Ni at 2.34 Å and 1 Mn at 2.38 Å"}, "shortest_distances_of_other_pairs_Å": {"Ni–Ni": 3.8}, "lowest_mixture_of_other_formulas": [{"formula": "NiSe", "space_group": "P6_3/mmc", "share_of_atoms": 0.75, "formation_energy_eV_per_atom": -0.348, "structure_is_from": "the Materials Project"}, {"formula": "MnSe", "space_group": "F-43m", "share_of_atoms": 0.25, "formation_energy_eV_per_atom": -0.94, "structure_is_from": "the Materials Project"}], "energy_above_that_mixture_meV_per_atom": 106}, "notes_on_the_results": {"notes": ["Through its 4 Se, Ni shares edges with 2 Mn, and corners with 8 Ni (Ni–Se–Ni 108°). Through its 4 Se, Mn shares edges with 6 Ni.", "The formation energy is relative to ferromagnetic fcc Ni, antiferromagnetic δ-Mn (lower in r²SCAN than its usual form) and trigonal Se.", "The MnSe in the mixture lies 40 meV per atom below its usual form, which is in space group Fm-3m (COD 1541251).", "The relaxed crystal is itself among the listed phases, one from OQMD.", "In its magnetic order, a distortion strains the crystal by up to 1.3%, which is averaged out in the structure that is given."]}, "run_times": {"relaxation_and_ground_state": ["The learned potential PET-OMat, first guess at the structure, which DFT may not use (8 atoms): 10 s on 4 vCPUs (AMD EPYC).", "r²SCAN single point, 20 runs: from 9 s (8 atoms, 256 k-points, light settings) to 38 s (16 atoms, 75 k-points, spin-polarised, light settings) on 4 vCPUs (AMD EPYC), summing to 6.2 min.", "r²SCAN single point, 5 runs (16 atoms, spin-polarised): from 11 s (128 k-points, light settings) to 30 s (294 k-points) on 16 vCPUs (AMD EPYC), summing to 1.8 min.", "r²SCAN relaxation, 2 runs (8 atoms, 256 k-points, 5 steps): 13 s and 31 s (spin-polarised) on 4 vCPUs (AMD EPYC).", "r²SCAN relaxation (16 atoms, 128 k-points, spin-polarised, 6 steps): 33 s on 16 vCPUs (AMD EPYC).", "r²SCAN single point with band energies (16 atoms, 294 k-points, bands at 91 k-points, spin-polarised): 54 s on 16 vCPUs (AMD EPYC).", "Together these used 81 vCPU-minutes."]}}